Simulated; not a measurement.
{"formula": "C20H11Cl2F3N4", "space_group": "P-1", "property": "Bader charges", "method": {"name": "r²SCAN+rVV10, with Bader's analysis of the density", "program": "our DFT code", "known_error": "In our tests on over 100 crystals, our DFT code's and VASP's mean charges of an element differed by 0.01 e in the median, and by about 0.3 e at most, in perchlorates, where our DFT code's match a calculation with all the electrons."}, "notes": ["Sites are numbered by element in the order of the structure's list, and are given only where an element's atoms differ by 0.05 e or more.", "A Bader charge is not an oxidation state: in a salt it's usually smaller, and in an alloy it also counts how the atoms share the space.", "Our own script averages the atoms' charges, and gives any maximum of the density on a bond between two like atoms of a non-metal or metalloid to those atoms.", "The remaining notes are on the crystal's structure and ground state.", "In a crystal of molecules, the gap in r²SCAN+rVV10 was typically 35 to 45% narrower than by G₀W₀ in our tests."], "structure": {"cell": {"a": 7.315, "b": 9.392, "c": 13.695, "alpha": 85.44, "beta": 87.66, "gamma": 82.59}, "sites": [["C", "2i", 0.009, 0.2087, 0.2409], ["C", "2i", 0.0801, 0.9169, 0.7492], ["C", "2i", 0.0851, 0.0177, 0.8191], ["C", "2i", 0.1789, 0.1242, 0.7713], ["C", "2i", 0.2016, 0.2663, 0.5464], ["C", "2i", 0.2024, 0.2939, 0.8799], ["C", "2i", 0.2294, 0.4698, 0.9963], ["C", "2i", 0.2437, 0.4309, 0.9029], ["C", "2i", 0.2616, 0.62, 0.1313], ["C", "2i", 0.278, 0.3436, 0.4683], ["C", "2i", 0.2698, 0.6041, 0.03], ["C", "2i", 0.3085, 0.1582, 0.6022], ["C", "2i", 0.3017, 0.7457, 0.1675], ["C", "2i", 0.3178, 0.7188, 0.9661], ["C", "2i", 0.3493, 0.8584, 0.1035], ["C", "2i", 0.3568, 0.8446, 1.0028], ["C", "2i", 0.4654, 0.3131, 0.4472], ["C", "2i", 0.424, 0.793, 0.4984], ["C", "2i", 0.4966, 0.1307, 0.5794], ["C", "2i", 0.4518, 0.6057, 0.6389], ["H", "2i", 0.0245, 0.0152, 0.8919], ["H", "2i", 0.1531, 0.2234, 0.9405], ["H", "2i", 0.1852, 0.3931, 0.0534], ["H", "2i", 0.1918, 0.4248, 0.4249], ["H", "2i", 0.2233, 0.532, 0.1808], ["H", "2i", 0.289, 0.5006, 0.8423], ["H", "2i", 0.2958, 0.7564, 0.2458], ["H", "2i", 0.2795, 0.8188, 0.5175], ["H", "2i", 0.3251, 0.7095, 0.8876], ["H", "2i", 0.3793, 0.9569, 0.1324], ["H", "2i", 0.3923, 0.9327, 0.9525], ["N", "2i", 0.087, 0.3088, 0.2314], ["N", "2i", 0.1645, 0.9539, 0.6637], ["N", "2i", 0.2242, 0.0788, 0.6794], ["N", "2i", 0.2244, 0.2542, 0.7913], ["Cl", "2i", 0.0293, 0.6963, 0.4237], ["Cl", "2i", 0.3679, 1.0003, 0.3514], ["F", "2i", 0.2723, 0.5969, 0.6283], ["F", "2i", 0.4619, 0.5297, 0.3473], ["F", "2i", 0.4657, 0.669, 0.7231]], "relaxed_in": "r²SCAN+rVV10", "starting_structure": "a measured one from the Crystallography Open Database"}, "values": {"mean_charges_e": {"C": 0.28, "H": 0.08, "N": -1.02, "Cl": -0.2, "F": -0.68}, "charges_of_unlike_sites_e": {"C1": 0.94, "C2": 0.63, "C3": 0.0, "C4": 0.95, "C5": 0.11, "C6": 0.69, "C7": -0.04, "C8": 0.0, "C9": -0.04, "C10": 0.06, "C11": 0.0, "C12": 0.49, "C13": -0.02, "C14": -0.04, "C15": -0.05, "C16": -0.05, "C17": 0.01, "C18": 0.05, "C19": 0.09, "C20": 1.86, "H1": 0.1, "H2": 0.04, "H3": 0.07, "H4": 0.12, "H5": 0.1, "H6": 0.08, "H7": 0.06, "H8": 0.15, "H9": 0.06, "H10": 0.04, "H11": 0.04, "N1": -1.26, "N2": -0.62, "N3": -0.88, "N4": -1.3}, "mean_basin_volumes_Å3": {"C": 10.0, "H": 6.6, "N": 16.5, "Cl": 29.7, "F": 15.6}}, "ground_state": {"method": "r²SCAN+rVV10", "program": "our DFT code", "energy_above_hull_meV_per_atom": 364, "magnetic_order": "none"}, "notes_on_the_results": {"notes": ["The basins leave out 4% of the cell, where the density is under 0.001 electrons per bohr³.", "The remaining notes are on the crystal's structure and ground state.", "Its volume ends 8% smaller than in the measured structure from which it began. The calculation leaves out thermal and zero-point expansion."]}, "run_times": {"this_property": ["Our DFT code, r²SCAN+rVV10 single point with Bader charges (80 atoms, 48 k-points): 1.9 min on 16 vCPUs (Intel Xeon)."]}}